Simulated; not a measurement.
{"formula": "La6AgTe5", "space_group": "C2/m", "property": "relaxed structure and formation energy", "method": {"name": "r²SCAN+rVV10", "program": "dft"}, "notes": ["A learned potential took the relaxation's first steps, and DFT finished it. No distortion of lower symmetry was looked for, except any that an order of spins or orbitals brings, so the crystal may be unstable against one.", "The values with spin–orbit coupling rest on a further run, with no atom moved. All the others leave it out.", "The hull is built from a list of measured and predicted phases of these elements, in the same method. Most of those were relaxed by a learned potential and then loosely by DFT, which in a few left the potential's cell as it was.", "In our tests the cohesive energies of 22 transition metals missed by 0.4 eV per atom on average, and a compound carries its elements' errors in proportion.", "The states at the Fermi level are averaged over about 0.1 eV.", "A label such as La1 counts that element's sites, in the structure's order.", "The formation energy is relative to fcc Ag, double hcp La and trigonal Te.", "Our list of phases has no other structure of this formula, so none was compared."], "values": {"formation_energy_eV_per_atom": -1.562, "energy_above_hull_meV_per_atom": 13, "cohesive_energy_eV_per_atom": 4.98, "band_gap_eV": 0.0, "states_at_fermi_level_per_eV_per_atom": 0.59, "unenhanced_sommerfeld_coefficient_mJ_per_K2_per_mol_of_atoms": 1.38, "density_g_per_cm3": 6.56, "volume_Å3_per_atom": 33.31, "magnetic_order": "none", "formation_energy_with_spin_orbit_eV_per_atom": -1.558, "band_gap_with_spin_orbit_eV": 0.0, "states_at_fermi_level_with_spin_orbit_per_eV_per_atom": 0.58, "dimensions_of_bonding": 3, "is_polar": false, "nearest_neighbours_Å": {"Ag–La": 3.15, "La–Te": 3.22}, "neighbours": {"Ag": "6 La (4 at 3.15 and 2 at 3.18 Å) [octahedron]", "La1": "1 Ag at 3.18 Å and 5 Te (2 at 3.22, 2 at 3.25 and 1 at 3.27 Å)", "La2": "1 Ag at 3.15 Å and 5 Te (3 at 3.22 and 2 at 3.23 Å)", "Te1": "6 La (4 at 3.23 and 2 at 3.27 Å)", "Te2": "6 La at 3.22 Å", "Te3": "6 La (2 at 3.22, 2 at 3.23 and 2 at 3.25 Å)"}, "lowest_mixture_of_other_formulas": [{"formula": "LaTe", "space_group": "Fm-3m", "share_of_atoms": 0.833, "formation_energy_eV_per_atom": -1.842, "structure_is_from": "the Materials Project"}, {"formula": "LaAg", "space_group": "Pm-3m", "share_of_atoms": 0.167, "formation_energy_eV_per_atom": -0.242, "structure_is_from": "the Materials Project"}], "energy_above_that_mixture_meV_per_atom": 13}, "structure": {"cell": {"a": 7.897, "b": 13.636, "c": 7.879, "beta": 109.54}, "sites": [["Ag", "2a", 0, 0, 0], ["La", "4i", 0.2434, 0, 0.7504], ["La", "8j", 0.2436, 0.1639, 0.2437], ["Te", "2d", 0, 0.5, 0.5], ["Te", "4g", 0, 0.3351, 0], ["Te", "4h", 0, 0.1719, 0.5]], "relaxed_in": "r²SCAN+rVV10", "before_relaxation": {"source": "a calculated one from the Alexandria database", "space_group": "C2/m", "cell": {"a": 7.916, "b": 13.695, "c": 7.9, "beta": 109.56}, "sites": [["Ag", "2a", 0, 0, 0], ["La", "4i", 0.2469, 0, 0.7491], ["La", "8j", 0.247, 0.1659, 0.2468], ["Te", "2d", 0, 0.5, 0.5], ["Te", "4g", 0, 0.3348, 0], ["Te", "4h", 0, 0.1698, 0.5]]}}, "notes_on_the_results": {"notes": ["Through its 5 Te, each La shares edges with 8 La, and corners with 9 La (La–Te–La 87 to 180°). That count leaves out Ag.", "The relaxed crystal is itself among the listed phases, one from Alexandria.", "No lower state came from starting with parallel spins. The first, coarse run had moments, which died in the relaxation."], "on_the_method": {"known_error": "On compounds with a large volume per atom in our tests, it missed measured formation enthalpies by 0.06 eV per atom and volumes by 1.7% on average. Its competing phases and elements may have used any of our builds. Put on one zero, their energies agreed within 0.13 meV per atom in nine of ten, but about one magnetic run in fifty ended in another state."}}, "run_times": {"relaxation_and_ground_state": ["The learned potential PET-MAD, first guess at the structure, which DFT may not use (12 atoms): 17 s on 4 vCPUs (AMD EPYC).", "r²SCAN+rVV10 single point (12 atoms, 3×3×3 k-mesh, spin-polarised): 37 s on 4 vCPUs (AMD EPYC).", "r²SCAN+rVV10 single point, 4 runs (12 atoms): from 9 s (84 k-points, light settings) to 15 s (84 k-points, spin-polarised, light settings) on 16 vCPUs (AMD EPYC), summing to 51 s.", "r²SCAN+rVV10 relaxation, 2 runs (12 atoms, 96 k-points, spin-polarised, 5 steps): 53 to 56 s each on 16 vCPUs (AMD EPYC).", "r²SCAN+rVV10 single point with band energies (12 atoms, 5×5×5 k-mesh, bands at 185 k-points): 18 s on 16 vCPUs (AMD EPYC).", "r²SCAN+rVV10 single point with density of states (12 atoms, 60 k-points, 480-point k-mesh for the density of states): 24 s on 16 vCPUs (AMD EPYC).", "r²SCAN+rVV10+SOC single point with density of states (12 atoms, 60 k-points, 480-point k-mesh for the density of states): 87 s on 16 vCPUs (AMD EPYC).", "Together these used 81 vCPU-minutes."]}}